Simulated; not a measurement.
{"formula": "CsCa(CO3)F", "space_group": "P-62m", "property": "Bader charges", "method": {"name": "r²SCAN, with Bader's analysis of the density", "program": "our DFT code", "known_error": "In our tests on over 100 crystals, our DFT code's and VASP's mean charges of an element differed by 0.01 e in the median, and by about 0.3 e at most, in perchlorates, where our DFT code's match a calculation with all the electrons."}, "notes": ["A Bader charge is not an oxidation state: in a salt it's usually smaller, and in an alloy it also counts how the atoms share the space.", "Our own script averages the atoms' charges, and gives any maximum of the density on a bond between two like atoms of a non-metal or metalloid to those atoms.", "The remaining notes are on the crystal's structure and ground state.", "The gap in r²SCAN is typically 20 to 30% too narrow, by our tests."], "values": {"mean_charges_e": {"Cs": 0.89, "Ca": 1.66, "C": 2.34, "O": -1.35, "F": -0.86}, "mean_basin_volumes_Å3": {"Cs": 32.0, "Ca": 11.9, "C": 3.5, "O": 15.6, "F": 17.3}}, "structure": {"cell": {"a": 9.282, "c": 4.549}, "sites": [["Cs", "3f", 0.279, 0, 0], ["Ca", "3g", 0.6135, 0, 0.5], ["C", "1b", 0, 0, 0.5], ["C", "2d", "1/3", "2/3", 0.5], ["O", "3g", 0.8614, 0, 0.5], ["O", "6k", 0.2068, 0.5183, 0.5], ["F", "3f", 0.6158, 0, 0]], "relaxed_in": "r²SCAN", "starting_structure": "a measured one from the Crystallography Open Database"}, "ground_state": {"method": "r²SCAN", "program": "our DFT code", "energy_above_hull_meV_per_atom": 0, "magnetic_order": "none"}, "run_times": {"this_property": ["Our DFT code, r²SCAN single point with Bader charges (21 atoms, 128 k-points): 36 s on 4 vCPUs (AMD EPYC)."]}}